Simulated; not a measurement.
{"formula": "Ag2CuZnCl6", "space_group": "P1", "property": "relaxed structure and formation energy", "method": {"name": "r²SCAN", "program": "dft", "known_error": "On oxides and halides in our tests, it missed measured formation enthalpies by 0.07 eV per atom and volumes by 1% on average. Its competing phases and elements may have used any of our builds. Put on one zero, their energies agreed within 0.13 meV per atom in nine of ten, but about one magnetic run in fifty ended in another state."}, "notes": ["The hull is built from a list of measured and predicted phases of these elements, in the same method. Most of those were relaxed by a learned potential and then loosely by DFT, which in a few left the potential's cell as it was.", "In our tests the cohesive energies of 22 transition metals missed by 0.4 eV per atom on average, and a compound carries its elements' errors in proportion.", "A label such as Ag1 counts that element's sites, in the structure's order.", "The formation energy is relative to fcc Ag, fcc Cu, hcp Zn and Cl₂ molecules.", "Our list of phases has no other structure of this formula, so none was compared.", "r²SCAN binds monovalent Cu in halides too weakly against divalent Cu and the metal, by 0.3 to 0.5 eV for each Cu atom in our tests against measurement. So it makes the real CuCl, CuBr and CuI unstable, and halides with less Cu too stable.", "r²SCAN can choose the wrong magnetic order, or give one to a crystal that really has none."], "caution": "Some of these results are doubtful; see the notes after them.", "values": {"formation_energy_eV_per_atom": -0.85, "energy_above_hull_meV_per_atom": 48, "cohesive_energy_eV_per_atom": 2.74, "band_gap_eV": 0.31, "gap_is_direct": false, "least_direct_gap_eV": 0.4, "density_g_per_cm3": 3.93, "volume_Å3_per_atom": 23.57, "magnetic_order": "ferromagnetic", "kind_of_order_is_decided_in_this_method": false, "net_moment_μB_per_formula_unit": 1.0, "dimensions_of_bonding": 3, "is_polar": true, "nearest_neighbours_Å": {"Cu–Cl": 2.21, "Zn–Cl": 2.24, "Ag–Cl": 2.57}, "neighbours": {"Ag1": "6 Cl at 2.66 to 2.95 Å", "Ag2": "5 Cl at 2.57 to 2.79 Å", "Cu": "4 Cl at 2.21 to 2.35 Å [CuCl₄, with angles of 92 to 153°]", "Zn": "4 Cl (2 at 2.24, 1 at 2.33 and 1 at 2.38 Å) [ZnCl₄ tetrahedron, angles 95 to 123°]", "Cl1": "1 Zn at 2.33 Å, 1 Cu at 2.35 Å (Zn–Cl–Cu 122°) and 1 Ag at 2.81 Å", "Cl2": "1 Cu at 2.31 Å, 1 Zn at 2.38 Å (Cu–Cl–Zn 113°) and 2 Ag at 2.79 and 2.95 Å", "Cl3 and Cl5": "1 Zn at 2.24 Å and 2 Ag at 2.62 to 2.77 Å", "Cl4 and Cl6": "1 Cu at 2.21 to 2.24 Å and 2 Ag at 2.57 to 2.72 Å"}, "shortest_distances_of_other_pairs_Å": {"Ag–Zn": 3.61, "Ag–Cu": 3.76, "Cu–Zn": 3.92}, "lowest_mixture_of_other_formulas": [{"formula": "AgCl", "space_group": "Fm-3m", "share_of_atoms": 0.4, "formation_energy_eV_per_atom": -0.642, "structure_is_from": "the Materials Project"}, {"formula": "CuCl2", "space_group": "C2/m", "share_of_atoms": 0.3, "formation_energy_eV_per_atom": -0.755, "structure_is_from": "the Materials Project"}, {"formula": "ZnCl2", "space_group": "I-42d", "share_of_atoms": 0.3, "formation_energy_eV_per_atom": -1.381, "structure_is_from": "the Materials Project"}], "energy_above_that_mixture_meV_per_atom": 48}, "structure": {"cell": {"a": 6.479, "b": 6.61, "c": 7.04, "alpha": 111.03, "beta": 91.58, "gamma": 119.95}, "sites": [["Ag", "1a", 0, 0, 0], ["Ag", "1a", 0.5952, 1.0952, 0.5537], ["Cu", "1a", 0.257, 0.5804, 0.8649], ["Zn", "1a", 0.6963, 0.4762, 0.1535], ["Cl", "1a", 0.0556, 0.4827, 0.1212], ["Cl", "1a", 0.4002, 0.3182, 0.8438], ["Cl", "1a", 0.4406, 0.1804, 0.2607], ["Cl", "1a", 0.569, 0.8374, 0.7622], ["Cl", "1a", 0.8242, 0.8945, 0.3173], ["Cl", "1a", 0.9749, 0.5977, 0.6994]], "relaxed_in": "r²SCAN", "before_relaxation": {"source": "a calculated one from the Alexandria database", "space_group": "P1", "cell": {"a": 6.593, "b": 6.654, "c": 6.972, "alpha": 105.27, "beta": 93.86, "gamma": 119.44}, "sites": [["Ag", "1a", 0, 0, 0], ["Ag", "1a", 0.4788, 0.9523, 0.4803], ["Cu", "1a", 0.2176, 0.468, 0.7197], ["Zn", "1a", 0.806, 0.5059, 0.3213], ["Cl", "1a", 0.099, 0.4835, 0.1866], ["Cl", "1a", 0.2513, 0.1662, 0.7457], ["Cl", "1a", 0.434, 0.149, 0.2326], ["Cl", "1a", 0.5655, 0.8132, 0.7566], ["Cl", "1a", 0.7758, 0.813, 0.2631], ["Cl", "1a", 0.9135, 0.5217, 0.6649]]}}, "notes_on_the_results": {"notes": ["DFT reaches this structure both by itself and after a learned potential has taken the relaxation's first steps. No distortion of lower symmetry was looked for, except any that an order of spins or orbitals brings, so the crystal may be unstable against one.", "The crystal's relaxation moved far from the starting structure.", "Through its 6 Cl, Ag1 shares edges with 1 Cu and 1 Zn, and corners with 5 Ag (Ag–Cl–Ag 116 to 139°), 2 Cu and 2 Zn. Through its 5 Cl, Ag2 shares corners with 5 Ag (Ag–Cl–Ag 116 to 139°), 3 Cu and 3 Zn. Through its 4 Cl, Cu shares an edge with 1 Ag, and corners with 5 Ag and 2 Zn. Through its 4 Cl, Zn shares an edge with 1 Ag, and corners with 5 Ag and 2 Cu.", "The magnetic order is undecided, since the lowest states are too close to rank with confidence.", "The band gap is indirect, from Γ to the zone-boundary point k = (0, 0.5, −0.5). Both edges of the gap belong to the minority spin. The least direct gap within one spin lies at a point near k = (0, 0.29, −0.1). Here k is in the reciprocal axes of the conventional cell.", "Without a U, the gap in r²SCAN of a compound with moments on an open d shell can be several times too narrow."]}, "run_times": {"relaxation_and_ground_state": ["The learned potential PET-MAD, first guess at the structure, which DFT may not use (10 atoms): 17 s on 4 vCPUs (Intel Xeon).", "r²SCAN single point, 3 runs (10 atoms): from 26 s (100 k-points, light settings) to 31 s (48 k-points, spin-polarised) on 4 vCPUs (Intel Xeon), summing to 85 s.", "r²SCAN single point, 24 runs (spin-polarised): from 8 s (10 atoms, 80 k-points, light settings) to 44 s (20 atoms, 72 k-points, light settings) on 16 vCPUs, summing to 9.1 min.", "r²SCAN relaxation, 5 runs (10 atoms, spin-polarised): from 15 s (100 k-points, 2 steps) to 2.1 min (180 k-points, 20 steps) on 16 vCPUs (Intel Xeon), summing to 5.0 min.", "r²SCAN single point with band energies, 2 runs (10 atoms, 216 k-points, spin-polarised): 41 s (bands at 29 k-points) and 54 s (bands at 302 k-points) on 16 vCPUs (Intel Xeon).", "Together these used 4.3 vCPU-hours."]}}